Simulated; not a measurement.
{"formula": "VI2", "space_group": "P-3m1", "property": "band gap and magnetic moments under pressure", "method": {"name": "r²SCAN+U+rVV10 (U = 1 eV on V), from cells of slightly less and more volume with the shape and atoms relaxed, at 0 K", "program": "dft", "known_error": "In our tests of r²SCAN on nine mostly stiff crystals without moments, the gap's dE/d ln V was on average 1.0 eV from the measured one and its dE/dP 7 meV per GPa, though a soft crystal's error per GPa can be many times that, and those tests say nothing of a magnet's slopes."}, "notes": ["Its molecules, chains or layers are only weakly bound to one another, so the modulus, and any slope per GPa, is rough.", "The slopes leave out spin–orbit coupling, which can change them.", "The remaining notes are on the crystal's structure and ground state.", "In our tests on five chlorides and bromides, the gap in r²SCAN with a U was up to 1.5 eV too narrow.", "r²SCAN+U+rVV10 can choose the wrong magnetic order, or give one to a crystal that really has none."], "caution": "Some of these results are doubtful; see the notes after them.", "structure": {"cell": {"a": 4.085, "c": 6.762}, "sites": [["V", "1a", 0, 0, 0], ["I", "2d", "1/3", "2/3", 0.2397]], "relaxed_in": "r²SCAN+U+rVV10 (U = 1 eV on V)", "starting_structure": "a calculated one from the Materials Project"}, "values": {"gap_slope_with_pressure_meV_per_GPa": -43.0, "gap_slope_with_log_volume_eV": 0.79, "least_direct_gap_slope_with_log_volume_eV": 0.48, "log_moment_slope_with_log_volume": 0.05, "hydrostatic_bulk_modulus_GPa": 18.4}, "measured": ["Measured: bulk modulus 27.4 GPa."], "ground_state": {"method": "r²SCAN+U+rVV10", "program": "dft", "energy_above_hull_meV_per_atom": 0, "band_gap_eV": 2.8, "band_gap_with_spin_orbit_eV": 2.75, "magnetic_order": "antiferromagnetic", "kind_of_order_is_decided_in_this_method": false}, "notes_on_the_results": {"notes": ["With 2% less and more volume (steps of 0.02 in ln V), and the shape and atoms relaxed, in the same magnetic order, the pressure changes by +0.40 and −0.33 GPa, which is a bulk modulus of 18.4 GPa. Each 1% of volume changes a by 0.17% and c by 0.65%.", "The r²SCAN+U+rVV10 gap changes by −16 meV when squeezed and by +15 meV when stretched, so dE/d ln V is 0.79 eV and dE/dP is −43.0 meV per GPa.", "The least direct gap changes by −10 meV when squeezed and by +9 meV when stretched, so its dE/d ln V is 0.48 eV and its dE/dP is −25.8 meV per GPa.", "The integral of the spin density's size, which is 1.06 μB per atom, changes by −0.11% when squeezed and by +0.10% when stretched, so d ln m/d ln V is 0.05.", "A slope of under 1 eV in the volume is within the method's error, so even its sign is unsure.", "The remaining notes are on the crystal's structure and ground state.", "In its magnetic order, a distortion strains the crystal by up to 0.5% and shifts atoms by up to 0.02 Å, which is averaged out in the structure that is given."]}, "run_times": {"this_property": ["r²SCAN+U+rVV10 relaxation in a fixed cell, 9 runs (12 atoms, 108 k-points, spin-polarised): from 17 s (1 step) to 51 s (3 steps) on 16 vCPUs (AMD EPYC), summing to 4.1 min.", "r²SCAN+U+rVV10 single point with band energies, 3 runs (12 atoms, 108 k-points, bands at 38 k-points, spin-polarised): 15 to 25 s each on 16 vCPUs (AMD EPYC), summing to 58 s.", "Together these used 82 vCPU-minutes."]}}